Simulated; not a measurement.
{"what": "Modifying a surface, as before an etch: added H, on bare Cu(110)", "coverage": "6 H atoms in the cell, which is 8.4 per nm², or 3/4 for each (1×1) cell of the unreconstructed face", "series": "The coverage changes, through 1, 2, 4, 6, 8, 12 and 16 in the cell.", "method": "Plane-wave PAW DFT in our DFT code, with a smooth cutoff centred on 570 eV, a Γ-centred 3×5 mesh, a dipole correction, and Gaussian smearing of 0.2 eV, extrapolated to zero. Slabs and gases were relaxed in r²SCAN+rVV10. RPBE and rev-vdW-DF2 are single points on the r²SCAN+rVV10 structures and lattice, and of those only rev-vdW-DF2 has dispersion. The cell keeps the untreated lattice, so a modified layer can be strained. Energies have no zero-point, thermal or spin–orbit terms, and none is a barrier. Each slab's energy had a search for lower electronic states, spin-polarised ones included. Each gas is the lowest of a few shapes, in each functional's own lowest spin, which needn't be the measured ground state.", "starting_surface": "Cu₆₄, over 71.7 Å². The slab was cut from the bulk crystal, with 8 atomic layers. The lowest 3 are held at the bulk's places.", "search": "Basin hopping with short anneals, on the learned potentials PET-MAD-XS and PET-MAD-S (1.6), which have no spin, tried 6,989 structures, with the added atoms on the surface, in its bonds and beneath it. The lowest structures with other added elements were also tried here, first on a learned potential. The surface's own atoms could move, but none was added or lost. A structure didn't count if a molecule had come off (but for a hydride that hydrogen bonds hold), if two like added atoms had bonded, if one lay among the held atoms, or if it stood over 6 Å above the starting top. DFT calculated 16 of them and relaxed 12, with PET-MAD-S choosing the optimiser's steps. DFT ranked them without spin, apart from the few that had a search for lower states. The lowest in this cell needn't be the real surface's form, nor one that it can reach.", "known_errors": "This kind's check against measurements passed for structures, and missed for energies and levels. In r²SCAN+rVV10, 25 bond lengths of adatoms on metals, Si and Ge were off by a mean 1.3% (0.03 Å), and the commonest site was right in all 30 layers, though for I on Ni(100) the lowest structure was a rebuilt one, and not the measured overlayer. It overbound H, O, Cl and I on metals by a mean 12% of the bond to the free atom (0.41 eV in 14 cases, against a mark of 8%), and by 28% in the four with a halogen. On those 14, rev-vdW-DF2 erred by 12% and RPBE by 5%. They take the lowest calculated coverage, which can be below the measured one. In r²SCAN+rVV10, eight changes of a work function, ionisation energy or electron affinity were off by a mean 38% (0.51 eV, against a mark of 25%), and 11 of 12 measured signs were right. The largest error was 87% (2.6 eV), for O on diamond, where the search found a rebuilt layer that the real surface needn't have. Against nine measured enthalpies of reactions among main-group gases, the bare electronic energies were off by a mean 2% (0.16 eV) in r²SCAN+rVV10, 8% in RPBE, 5% in rev-vdW-DF2 and 2% in HSE06. Against four of tungsten's fluorides, which also lack spin–orbit coupling, r²SCAN+rVV10 overbound by a mean 7% (0.9 eV). Removal energies haven't been checked against measurements, and aren't etch rates. They can jump by several eV between coverages, with how well the hole heals. Of about 1,600 whose remaining atoms another calculation also reached, a fifth were over 10% lower with the rest in its lowest known form. RPBE's removal energies can be far below the others'. In one test each on Si, TiN and HfO₂, relaxing the slabs in RPBE at its own volume raised them by 1, 5 and 19% (up to 0.65 eV), which closed under a fifth of that difference. A second search, twice as hard and from another seed, ended over 0.05 eV a cell above or below the first in 3 of 78 plain overlayers, and in 33 of 76 rebuilt layers. Those 33 differed by a median 3% of the mean reaction energy (0.04 eV), and four by over 10%. On the same structures and one k-point, VASP differed from our DFT code by a mean 0.7% in both 173 reaction energies (0.01 eV) and 100 removal energies (0.03 eV).", "lowest_structure_in_r²SCAN+rVV10": "The added atoms lie on the surface, and break none of its back bonds.", "reaction_energies_eV (negative is downhill)": [{"reaction": "1/2 H₂(g) → H(surface)", "mean_from_the_starting_surface": {"r²SCAN+rVV10": -0.3, "RPBE": -0.03, "rev-vdW-DF2": -0.16}, "methods_on_its_sign": "too near zero to tell", "mean_from_4_to_6_in_the_cell": {"r²SCAN+rVV10": -0.29, "RPBE": -0.07, "rev-vdW-DF2": -0.17}}, {"reaction": "H(g) → H(surface)", "mean_from_the_starting_surface": {"r²SCAN+rVV10": -2.64, "RPBE": -2.32, "rev-vdW-DF2": -2.59}, "methods_on_its_sign": "they agree"}], "taking_off_an_atom": {"about": "The energy to take one atom of the surface into the gas, alone or with ligands from within 5 Å. PET-MAD-S ranked up to 12 unlike atoms that have enough within that reach, mostly with only their own and the nearest others, and DFT relaxed what the easiest of those left behind. That had no further search, so each value is an upper bound on its reaction's energy in this cell. A lone atom was taken from a modified site. Bonds and moves are net changes, since a like atom can drop into the hole. Only these products were tried.", "from_this_surface": [{"leaves_as": "Cu(g)", "its_unpaired_electrons_in_r²SCAN+rVV10": 1, "energy_eV": {"r²SCAN+rVV10": 4.33, "RPBE": 3.17, "rev-vdW-DF2": 3.79}, "methods_on_the_sign": "they agree", "bonds_cut": {"Cu–Cu": 7, "Cu–H": 1}, "net_bonds_gained_by_the_rest": {"Cu–H": 3}, "atoms_tried": 10, "largest_move_of_the_rest_Å": 1.38}, {"leaves_as": "CuH(g)", "its_unpaired_electrons_in_r²SCAN+rVV10": 0, "energy_eV": {"r²SCAN+rVV10": 3.99, "RPBE": 2.63, "rev-vdW-DF2": 3.32}, "methods_on_the_sign": "they agree", "bonds_cut": {"Cu–Cu": 7, "Cu–H": 1}, "its_ligands": "It had 1 of its 1 ligand already.", "atoms_tried": 12, "largest_move_of_the_rest_Å": 0.16}], "from_the_starting_surface": [{"leaves_as": "Cu(g)", "its_unpaired_electrons_in_r²SCAN+rVV10": 1, "energy_eV": {"r²SCAN+rVV10": 4.51, "RPBE": 3.31, "rev-vdW-DF2": 3.91}, "methods_on_the_sign": "they agree", "bonds_cut": {"Cu–Cu": 7}, "atoms_tried": 3, "largest_move_of_the_rest_Å": 0.06}]}, "the_modified_layer": {"about": "All in r²SCAN+rVV10, as means over each group. For the surface's own atoms, two numbers are the values before and after the modification. Bonds are judged by distance. A back bond joins two of the starting surface's atoms, other than H and terminal groups, and counts as broken once it's 25% longer or another atom has gone into it. ICOHP (more negative for a stronger covalent bond, and not a bond energy) and the bond order ICOBI come from our DFT code's own, still provisional projection, and compare only between bonds of the same elements. Bader's charges are left out where their basins are in doubt. Löwdin's depend on the projection, and show only trends.", "added_atoms": [{"atoms": "3 H, bonded to 3 Cu", "height_over_those_Å": 0.86, "Bader_charge_e": -0.3, "Löwdin_charge_e": -0.37, "H–Cu": {"length_Å": 1.728, "range_Å": [1.64, 1.87], "ICOHP_eV": -1.32, "ICOBI": 0.17}}, {"atoms": "3 H, bonded to 2 Cu", "height_over_those_Å": 1.06, "Bader_charge_e": -0.29, "Löwdin_charge_e": -0.36, "H–Cu": {"length_Å": 1.628, "ICOHP_eV": -1.82, "ICOBI": 0.26}}], "lowest_and_highest_added_atom_over_the_starting_top_Å": [0.52, 1.13], "mean_distance_to_the_nearest_like_added_atom_Å": {"H": 2.83}, "the_surface's_atoms": [{"atoms": "7 Cu, bonded to 1 H of the added atoms", "rise_Å": 0.03, "Bader_charge_e": [-0.01, 0.12], "change_of_Löwdin_charge_e": 0.14, "back_bonds_an_atom": {"before": 8.7, "kept": 8.7}, "kept_back_bonds": {"to": "Cu", "length_Å": [2.493, 2.515], "ICOHP_eV": [-0.88, -0.8], "ICOBI": [0.126, 0.113]}}, {"atoms": "4 Cu, bonded to 2 H of the added atoms", "rise_Å": 0.08, "Bader_charge_e": [0.0, 0.24], "change_of_Löwdin_charge_e": 0.3, "back_bonds_an_atom": {"before": 7.0, "kept": 7.0}, "kept_back_bonds": {"to": "Cu", "length_Å": [2.474, 2.516], "ICOHP_eV": [-0.93, -0.73], "ICOBI": [0.142, 0.108]}}], "broken_back_bonds_in_the_cell": 0}, "levels_eV": {"work_function_before_and_after": {"r²SCAN+rVV10": [4.54, 5.05], "RPBE": [4.3, 4.8], "rev-vdW-DF2": [4.73, 5.17]}, "its_change": {"r²SCAN+rVV10": 0.51, "RPBE": 0.5, "rev-vdW-DF2": 0.44}}, "other_structures": {"others_that_r²SCAN+rVV10_relaxed_to_within_0.01_to_0.2_eV_a_cell": 8, "some_with_other_sites_or_bonds (which needn't be the next lowest)": [{"r²SCAN+rVV10_energy_above_this_one_eV_a_cell": 0.02, "added_atoms": "4 H bonded to 3 Cu; 2 H bonded to 2 Cu. Broken bonds of the surface's own: 0."}, {"r²SCAN+rVV10_energy_above_this_one_eV_a_cell": 0.07, "added_atoms": "6 H bonded to 3 Cu. Broken bonds of the surface's own: 6. New ones: 4."}]}, "structure": {"about": "Relaxed in r²SCAN+rVV10, in Cartesian Å, and without its 32 deepest atoms.", "cell": [[10.07, 0.0, 0.0], [0.0, 7.121, 0.0], [0.0, 0.0, 28.0]], "added": ["H 1.28 0.03 11.86", "H 1.24 3.56 11.85", "H 6.29 0.17 11.85", "H 6.29 4.44 11.27", "H 8.82 6.14 11.26", "H 3.77 2.51 11.25"], "others": ["Cu 7.55 0.07 10.83", "Cu 0.03 0.02 10.82", "Cu 2.49 3.56 10.81", "Cu 5.07 0.01 10.78", "Cu 5.00 3.55 10.78", "Cu 2.49 7.09 10.77", "Cu 0.03 3.51 10.77", "Cu 7.56 3.49 10.73", "Cu 8.82 5.36 9.64", "Cu 6.27 5.30 9.61", "Cu 3.77 1.78 9.61", "Cu 3.77 5.37 9.56", "Cu 8.82 1.79 9.53", "Cu 1.28 5.32 9.53", "Cu 1.24 1.76 9.51", "Cu 6.31 1.76 9.51", "Cu 5.03 7.12 8.30", "Cu 7.55 7.10 8.29", "Cu 10.06 3.58 8.29", "Cu 2.53 0.01 8.28", "Cu 2.52 3.56 8.28", "Cu 7.57 3.57 8.27", "Cu 10.07 7.12 8.27", "Cu 5.03 3.55 8.26", "Cu 6.29 5.35 7.07", "Cu 8.81 5.34 7.05", "Cu 3.78 1.78 7.04", "Cu 1.26 1.79 7.03", "Cu 1.26 5.35 7.03", "Cu 6.30 1.78 7.03", "Cu 3.78 5.33 7.02", "Cu 8.81 1.77 7.02"]}, "run_times": ["r²SCAN+rVV10 relaxation of the starting surface in our DFT code, with other functionals' single points (64 atoms): 1,625 s on 16 vCPUs (AMD EPYC).", "r²SCAN+rVV10 relaxations of a gas in our DFT code, with other functionals' single points, 4 runs (1 to 2 atoms): 29 to 164 s each on 8 vCPUs (AMD EPYC).", "relaxations with the treatment undone, on the learned potential PET-MAD-S (1.6): 94 s on 32 vCPUs (Intel Xeon).", "r²SCAN+rVV10 relaxations of the surfaces that products leave behind, in our DFT code, with other functionals' single points, 2 runs (63 to 69 atoms): 877 to 7,514 s each on 32 vCPUs (AMD EPYC, Intel Xeon).", "basin hopping on the learned potentials PET-MAD-XS and PET-MAD-S (1.6), 2 runs (70 atoms): 609 to 924 s each on 16 vCPUs (AMD EPYC).", "r²SCAN+rVV10 relaxations of a coverage's candidates in our DFT code, with other functionals' single points (70 atoms): 1,880 s on 32 vCPUs (AMD EPYC).", "relaxations with a learned potential, and not DFT (70 atoms): 1 s on one shared H100."]}